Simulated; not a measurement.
{"material": "amorphous SiO₂/largely crystalline HfO₂ with an oxide layer of 50% Nb and 50% Ti", "family": "dipole layers between amorphous silica and largely crystalline hafnia", "design": {"dopant": "Nb", "codopant": "Ti", "share": 50}, "added_cations_1e14_per_cm2": {"Nb": 3.63, "Ti": 3.63}, "method": "Learned potentials made this structure. NEP89 quenched the two films, and PET-MAD relaxed them, and then, with every mass set to 25 u, melted the middle of the stack at 5000 K, held it at 3200 K for 4.5 ps, cooled it to 1400 K in 9 ps and then to 100 K, and relaxed it. r²SCAN at 500 eV (PAW, Γ point, dipole correction) then relaxed it for up to 12 steps, towards 0.12 eV/Å. Atoms tagged 0 stayed where the potentials put them, and those tagged 2 moved as one body. The undoped stacks' and crystalline oxides' values were calculated beforehand in the DFT code, with the same PAW files. A threshold shift is the vacuum step of a blank, which is the same stack with a layer of HfO₂, less this stack's.", "check_against_measurements": "This method missed its check: for six elements, differences between mean shifts were 0.32 V off, where 0.25 was allowed and predicting no change gives 0.44. That supports a large change's direction, and not its size. The other quantities are unchecked. No measured shift was compared for Nb. Measured with Ti alone, in other stacks: about +0.25 V for 1 nm of its oxide (Maeng et al., Applied Physics Letters 96, 082905, 2010).", "limits": "There is no silicon channel, gate metal or fixed charge, and the layer was put at the interface by hand. The potentials have no explicit long-range electrostatics. PET-MAD's energies favour large dipoles more than r²SCAN's do, so it probably exaggerates differences between layers. The slab's free faces can set its gap. The melt's height is fixed by an assumed volume for each oxide, which the added thickness mostly repeats.", "note": "This is one small glass. Its step scatters from glass to glass by 0.6 to 1.2 V, depending on the layer, so only the mean of many is a prediction. A state's shares are as the DFT code divides it among the atoms, and another division would give other shares.", "zero_of_the_shifts": "The blank only adds HfO₂ to HfO₂, which should shift nothing, yet its vacuum step lies 0.26 ± 0.05 V from that of the stack with no layer, for an unknown cause. So the zero of these shifts is unsure by about that much, and those from the blank were mostly more negative than the measured ones. This layer's mean shift is negative from the blank and positive from the stack with no layer, so the calculation doesn't show which way it moves a threshold.", "threshold_shift_of_all_cells_V": {"mean": -0.101, "standard_error": 0.06, "cells": 127, "mean_from_the_stack_with_no_layer": 0.162}, "r2SCAN": {"vacuum_step_hafnia_less_silica_eV": -1.87, "slab_gap_eV": 3.351, "highest_filled_state_shares": {"O": 0.94, "Si": 0.0, "Hf": 0.04, "Nb": 0.01, "Ti": 0.0}, "lowest_empty_state_shares": {"O": 0.27, "Si": 0.01, "Hf": 0.03, "Nb": 0.33, "Ti": 0.37}, "threshold_shift_V": 0.252, "largest_force_left_eV_per_angstrom": 0.093, "dopants": {"Nb": {"effective_coordination_number": 4.76, "oxygen_bond_angstrom": 1.93, "share_of_its_oxygens_on_Si": 0.38, "share_of_its_oxygens_on_Hf": 0.43}, "Ti": {"effective_coordination_number": 4.07, "oxygen_bond_angstrom": 1.835, "share_of_its_oxygens_on_Si": 0.12, "share_of_its_oxygens_on_Hf": 0.56}}, "Si_O_Si_bridges": 42, "oxygens_on_one_Si": 12, "O_O_bonds": 0}, "structure_from_the_learned_potentials": {"cell_angstrom": [10.5, 10.5, 29.0], "elements": "O O O O Si O Si O O O O O Si O O Si Si Si O Si Si O O O Si O Si O O Si O O O Si O O O O O Si Si O O Si O O O O O Si Si O O O O O O Si Si O Si O O O Si Si O O Si O O Si O O Hf Hf O O O O O O O O O Hf Hf O Hf O Hf Hf Hf Hf O O Hf O Hf O O O O O O O O Hf Hf O Hf Hf Hf O O O Hf O O O O O O Hf O Hf O O O O O O Hf Hf O O O Hf O O O O Hf Hf Nb Nb O O O O O Ti O O Ti O Nb O O Nb O Ti O Ti O O O O O O", "tags": "10110000110111101011100100001110110111110001000101110100000011100101001011211212112221121211122221221211121222221122222121121111121221211112221211111111111111111111111111", "positions_angstrom": [[3.413, 8.359, 9.894], [8.443, 6.073, 7.58], [6.019, 5.05, 12.436], [5.817, 0.505, 11.846], [9.724, 2.888, 8.062], [2.887, 0.908, 7.766], [4.263, 3.494, 6.734], [10.034, 6.24, 5.571], [0.858, 9.051, 9.858], [1.982, 2.421, 12.478], [4.219, 4.968, 6.067], [1.871, 7.755, 11.957], [3.41, 1.821, 8.984], [5.294, 6.361, 9.976], [0.023, 3.018, 18.089], [7.697, 0.242, 5.592], [1.662, 3.768, 13.283], [8.454, 5.959, 5.947], [6.556, 2.086, 9.828], [2.789, 6.4, 11.93], [5.669, 6.411, 11.567], [3.634, 6.554, 7.929], [2.22, 6.694, 5.765], [0.12, 0.997, 11.258], [1.938, 1.7, 6.68], [7.77, 4.581, 5.357], [6.352, 8.117, 5.851], [4.83, 7.526, 5.707], [9.015, 6.626, 10.098], [5.904, 0.666, 10.247], [7.847, 4.31, 9.908], [3.028, 2.708, 5.978], [8.917, 8.864, 8.753], [8.801, 5.387, 9.06], [8.655, 2.882, 6.874], [9.111, 2.027, 9.267], [4.952, 1.591, 16.647], [2.091, 3.406, 14.797], [2.214, 2.104, 10.016], [7.989, 2.688, 10.256], [7.491, 9.409, 8.235], [9.236, 10.458, 5.148], [0.541, 7.594, 7.665], [1.685, 1.323, 11.327], [6.641, 9.567, 5.119], [3.904, 3.24, 8.326], [10.012, 4.357, 8.696], [6.685, 9.92, 9.551], [6.643, 8.289, 7.434], [3.795, 6.81, 9.484], [8.552, 7.454, 11.445], [2.435, 10.364, 11.484], [7.672, 0.173, 7.226], [10.473, 10.484, 13.628], [0.144, 10.117, 7.433], [0.609, 8.67, 5.264], [5.844, 3.1, 6.563], [0.024, 8.908, 8.513], [0.727, 7.261, 6.065], [7.322, 1.73, 5.039], [0.266, 10.429, 15.229], [2.443, 5.137, 12.856], [2.781, 5.89, 10.376], [1.306, 0.767, 5.508], [0.179, 10.134, 5.802], [2.167, 8.911, 10.815], [0.671, 2.4, 7.481], [8.911, 9.054, 11.56], [3.73, 6.478, 6.331], [7.495, 7.1, 5.305], [4.431, 0.808, 9.667], [7.357, 3.101, 5.946], [7.528, 5.303, 19.625], [10.12, 1.868, 20.336], [7.412, 7.084, 23.532], [0.946, 3.52, 19.865], [10.307, 7.359, 17.95], [8.56, 1.834, 23.96], [5.903, 6.89, 14.59], [8.886, 3.585, 22.147], [4.983, 1.899, 20.263], [10.27, 8.829, 20.37], [3.309, 5.33, 23.958], [0.912, 3.581, 21.955], [0.873, 8.833, 23.913], [0.845, 0.115, 19.852], [8.831, 1.802, 18.497], [8.561, 8.832, 23.961], [6.396, 3.689, 19.878], [6.16, 3.586, 21.948], [3.82, 8.571, 18.657], [3.775, 1.986, 18.514], [0.84, 7.21, 19.782], [7.412, 3.584, 23.534], [3.315, 8.837, 23.957], [6.119, 8.835, 23.902], [4.751, 8.836, 22.427], [7.483, 1.907, 19.974], [10.003, 8.834, 22.438], [3.314, 1.834, 23.956], [7.568, 2.988, 17.419], [3.631, 3.584, 22.14], [7.54, 0.223, 18.058], [2.506, 1.173, 16.982], [8.135, 5.147, 14.723], [3.636, 7.084, 22.147], [9.244, 6.651, 12.666], [4.751, 1.836, 22.427], [7.415, 0.082, 23.534], [0.87, 1.835, 23.915], [10.003, 1.835, 22.439], [2.165, 3.582, 23.537], [6.306, 0.043, 19.733], [1.98, 9.207, 19.049], [8.884, 7.087, 22.142], [6.115, 5.335, 23.904], [2.165, 7.084, 23.538], [6.162, 7.082, 21.946], [0.914, 7.087, 21.954], [5.035, 5.323, 20.307], [3.635, 0.087, 22.14], [2.713, 4.271, 19.734], [2.791, 6.901, 19.456], [2.169, 0.083, 23.539], [10.034, 0.144, 18.364], [6.434, 6.942, 19.834], [0.058, 5.366, 20.212], [5.11, 3.65, 18.274], [5.136, 6.952, 18.222], [0.867, 5.338, 23.906], [0.182, 1.497, 15.76], [8.557, 5.337, 23.957], [4.748, 5.333, 22.429], [3.688, 5.322, 18.395], [6.119, 1.837, 23.901], [5.032, 8.74, 20.309], [7.307, 8.196, 16.697], [5.999, 0.977, 13.726], [6.327, 2.872, 14.547], [8.888, 0.084, 22.148], [0.913, 0.083, 21.958], [6.162, 0.083, 21.948], [8.798, 9.047, 17.752], [9.999, 5.337, 22.433], [1.198, 3.001, 16.416], [9.159, 0.308, 12.322], [8.291, 2.065, 11.723], [4.599, 0.022, 18.627], [6.944, 7.386, 11.653], [7.493, 8.653, 19.49], [5.388, 4.733, 15.958], [0.724, 6.407, 16.532], [2.137, 1.671, 19.67], [1.835, 9.917, 15.281], [6.019, 3.034, 16.482], [0.099, 4.211, 13.262], [3.538, 0.141, 15.758], [2.703, 3.574, 17.412], [0.188, 4.694, 16.137], [6.347, 5.073, 14.35], [5.695, 9.847, 14.94], [5.794, 8.273, 15.809], [2.42, 6.253, 16.999], [9.81, 5.654, 14.033], [0.327, 6.931, 14.855], [9.723, 9.51, 16.024], [3.94, 0.994, 14.204], [7.909, 0.408, 13.706], [4.089, 8.849, 16.599], [4.296, 6.929, 12.286]]}, "structure_after_r2SCAN": {"cell_angstrom": [10.5, 10.5, 29.0], "elements": "O O O O Si O Si O O O O O Si O O Si Si Si O Si Si O O O Si O Si O O Si O O O Si O O O O O Si Si O O Si O O O O O Si Si O O O O O O Si Si O Si O O O Si Si O O Si O O Si O O Hf Hf O O O O O O O O O Hf Hf O Hf O Hf Hf Hf Hf O O Hf O Hf O O O O O O O O Hf Hf O Hf Hf Hf O O O Hf O O O O O O Hf O Hf O O O O O O Hf Hf O O O Hf O O O O Hf Hf Nb Nb O O O O O Ti O O Ti O Nb O O Nb O Ti O Ti O O O O O O", "tags": "10110000110111101011100100001110110111110001000101110100000011100101001011211212112221121211122221221211121222221122222121121111121221211112221211111111111111111111111111", "positions_angstrom": [[3.446, 8.327, 9.905], [8.443, 6.073, 7.58], [6.039, 4.964, 12.512], [5.869, 0.472, 11.847], [9.724, 2.888, 8.062], [2.887, 0.908, 7.766], [4.263, 3.494, 6.734], [10.034, 6.24, 5.571], [0.873, 9.033, 9.858], [2.054, 2.367, 12.509], [4.219, 4.968, 6.067], [1.9, 7.731, 11.955], [3.409, 1.823, 8.985], [5.313, 6.303, 10.03], [0.468, 2.606, 18.197], [7.697, 0.242, 5.592], [1.701, 3.71, 13.312], [8.454, 5.959, 5.947], [6.593, 2.074, 9.836], [2.801, 6.364, 11.935], [5.686, 6.319, 11.633], [3.634, 6.554, 7.929], [2.22, 6.694, 5.765], [0.15, 0.987, 11.317], [1.938, 1.7, 6.68], [7.77, 4.581, 5.357], [6.352, 8.117, 5.851], [4.83, 7.526, 5.707], [8.991, 6.627, 10.089], [5.923, 0.664, 10.244], [7.877, 4.291, 9.944], [3.028, 2.708, 5.978], [8.918, 8.868, 8.76], [8.796, 5.378, 9.059], [8.655, 2.882, 6.874], [9.146, 2.022, 9.283], [5.336, 1.321, 16.701], [2.207, 3.375, 14.807], [2.208, 2.087, 10.019], [8.025, 2.662, 10.282], [7.491, 9.409, 8.235], [9.236, 10.458, 5.148], [0.541, 7.594, 7.665], [1.721, 1.297, 11.34], [6.641, 9.567, 5.119], [3.904, 3.24, 8.326], [10.012, 4.357, 8.696], [6.672, 9.906, 9.545], [6.643, 8.289, 7.434], [3.83, 6.775, 9.492], [8.553, 7.442, 11.443], [2.467, 10.336, 11.469], [7.672, 0.173, 7.226], [10.554, 10.288, 13.632], [0.144, 10.117, 7.433], [0.609, 8.67, 5.264], [5.844, 3.1, 6.563], [0.024, 8.908, 8.513], [0.727, 7.261, 6.065], [7.322, 1.73, 5.039], [0.548, 10.199, 15.185], [2.405, 5.104, 12.844], [2.805, 5.863, 10.38], [1.306, 0.767, 5.508], [0.179, 10.134, 5.802], [2.19, 8.88, 10.807], [0.671, 2.4, 7.481], [8.874, 9.052, 11.554], [3.73, 6.478, 6.331], [7.495, 7.1, 5.305], [4.442, 0.838, 9.691], [7.357, 3.101, 5.946], [7.893, 4.978, 19.696], [10.511, 1.516, 20.431], [7.822, 6.733, 23.631], [1.361, 3.136, 19.972], [10.605, 7.068, 18.046], [8.97, 1.484, 24.059], [5.934, 6.705, 14.664], [9.296, 3.235, 22.246], [5.375, 1.571, 20.343], [10.66, 8.472, 20.49], [3.72, 4.98, 24.057], [1.322, 3.231, 22.053], [1.283, 8.483, 24.012], [1.189, -0.26, 19.934], [9.201, 1.475, 18.564], [8.971, 8.482, 24.059], [6.766, 3.374, 19.983], [6.571, 3.236, 22.046], [4.19, 8.247, 18.733], [4.121, 1.696, 18.6], [1.22, 6.875, 19.845], [7.822, 3.234, 23.633], [3.726, 8.487, 24.056], [6.53, 8.485, 24.0], [5.162, 8.486, 22.526], [7.877, 1.611, 20.048], [10.414, 8.484, 22.537], [3.725, 1.484, 24.055], [7.958, 2.638, 17.418], [4.042, 3.234, 22.238], [7.884, -0.079, 18.146], [2.846, 0.844, 17.055], [8.251, 5.104, 14.731], [4.046, 6.734, 22.246], [9.368, 6.696, 12.626], [5.161, 1.486, 22.526], [7.825, -0.268, 23.632], [1.281, 1.485, 24.014], [10.413, 1.485, 22.538], [2.575, 3.232, 23.636], [6.657, -0.258, 19.808], [2.337, 8.814, 19.152], [9.294, 6.737, 22.241], [6.525, 4.984, 24.003], [2.575, 6.734, 23.637], [6.572, 6.732, 22.044], [1.324, 6.736, 22.052], [5.407, 4.979, 20.408], [4.045, -0.264, 22.239], [3.191, 3.725, 19.662], [3.174, 6.504, 19.552], [2.58, -0.267, 23.638], [10.36, -0.224, 18.461], [6.789, 6.61, 19.926], [0.518, 4.998, 20.28], [5.527, 3.335, 18.352], [5.484, 6.627, 18.319], [1.278, 4.988, 24.004], [0.536, 1.248, 15.767], [8.968, 4.986, 24.056], [5.159, 4.983, 22.528], [4.065, 5.005, 18.397], [6.529, 1.486, 24.0], [5.412, 8.408, 20.393], [7.548, 8.104, 16.609], [6.108, 0.92, 13.714], [6.5, 2.786, 14.567], [9.298, -0.266, 22.246], [1.324, -0.267, 22.057], [6.573, -0.267, 22.046], [9.099, 8.74, 17.75], [10.409, 4.987, 22.532], [1.55, 2.735, 16.473], [9.216, 0.254, 12.37], [8.309, 2.01, 11.749], [4.962, -0.29, 18.73], [6.965, 7.302, 11.736], [7.865, 8.281, 19.49], [5.654, 4.537, 16.124], [0.988, 6.103, 16.625], [2.514, 1.258, 19.747], [2.132, 9.711, 15.133], [6.353, 2.793, 16.579], [0.117, 4.08, 13.313], [3.8, -0.079, 15.711], [3.154, 3.254, 17.319], [0.484, 4.395, 16.49], [6.448, 4.888, 14.427], [5.709, 9.702, 14.8], [6.008, 8.158, 15.757], [2.698, 5.976, 17.106], [9.862, 5.608, 13.945], [0.486, 6.6, 14.932], [10.102, 9.246, 16.063], [4.101, 1.045, 14.304], [8.016, 0.354, 13.803], [4.402, 8.628, 16.678], [4.311, 6.853, 12.334]]}, "run_times": ["melt and quench of 2 cells with the learned potential PET-MAD, 64 runs (170 atoms): 3,146 to 6,176 s each on 4 vCPUs (AMD EPYC, Intel Xeon).", "r²SCAN relaxation, 128 runs (170 atoms): 121 to 944 s each on 16 vCPUs (AMD EPYC, Intel Xeon).", "HSE06 single point, 4 runs (170 atoms): 525 to 1,645 s each on 16 vCPUs (AMD EPYC, Intel Xeon)."]}